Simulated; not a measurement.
{"fragment": "PH2", "formula": "PH2", "face": "CoAl(110)", "about": "Part of a network of reactions for the thermal atomic layer deposition of CoAl on itself. The slab was cut from the crystal at rev-vdW-DF2's lattice (a = 2.839 Å), and is 6.2 Å thick, with its lowest 50% of atoms held and Al and Co outermost. It's the face that NiAl and RhAl have lowest in rev-vdW-DF2, and its surface energy is 5% above that of CoAl's own lowest, (210), at the middle of the film's range of chemical potentials. In rev-vdW-DF2's tests of this slab with Cl, CO and an adatom, a finer k-mesh than the energies' moved an energy of adsorption by up to 0.02 eV (0.8%), a wider cell (where the site was the same) by 0.006 eV (0.3%), and more held layers by 0.04 eV (1.9%), where the percentages are of those energies' mean size. The clean slab has no moment in rev-vdW-DF2, but r²SCAN+rVV10 has a magnetic state that is 41 meV an atom lower, which isn't used.", "method": "Plane-wave PAW DFT. rev-vdW-DF2 made the structures and vibrations, from starts that learned potentials proposed, and r²SCAN+rVV10, optB88-vdW and RPBE are single points on those structures. optB88-vdW is close kin to rev-vdW-DF2, so their agreement shows little, and RPBE has no dispersion, so it binds large fragments too weakly. A star marks what is adsorbed. Each fragment is alone in its cell on a clean face, where a film that grows is crowded and rough. Energies are electronic, with no zero-point energy unless they say so. The slab is Al32Co32, with its lowest 32 atoms held, in a cell of 0.91 nm² by 22.5 Å, with a dipole correction. Its k-mesh is 2×2 shifted for structures and 3×3 shifted for energies, which are extrapolated from a Gaussian smearing of 0.2 eV. Each energy had a search for lower electronic states. rev-vdW-DF2's also tested for a magnet, and the other methods have spin only where it found one. Free molecules and solids were relaxed in rev-vdW-DF2 too, in cells and meshes of their own, and each method has one cutoff for them and the slab. Atoms count as bonded within 1.22 times the sum of their covalent radii plus 0.1 Å, and hollows of different stacking aren't told apart. Wavenumbers are with the slab held still, so by the reduced mass the stretch of a bond to one of its atoms is too low, by up to about half where that atom is much the lighter.", "search": "The learned potential PET-MAD relaxed 32 starts, which were made by docking it at random sites. It then tried 16 changes to the lowest. Another learned potential relaxed 96 more starts. DFT relaxed 2 of the proposed structures.", "known_errors": ["Against 9 binding energies of H, O and small molecules on Ru, Rh and Ir, derived from measurements, the mean absolute error was 0.33 eV (29% of the mean size) in rev-vdW-DF2, 0.49 (43%) in r²SCAN+rVV10, 0.33 (29%) in optB88-vdW and 0.29 (25%) in RPBE. In rev-vdW-DF2, all of them were too strong. RPBE's error is mostly that of NH₃ and two alkanes, which it binds too weakly or not at all. In rev-vdW-DF2, 7 differences between them of over 0.2 eV (0.61 on average) were 25% off, and 100% had the right sign. So rev-vdW-DF2 missed our pass mark (0.2 eV and 25%, with differences under 50% off and 85% right in sign). Trends between faces are barely tested. No measured case had a halogen, a precursor or a large ligand, or was on Mo or a compound.", "A random 75 early fragments were searched again, about three times as hard and from another seed. In rev-vdW-DF2 that found a state over 0.1 eV lower (3% of a mean formation energy) in 6 of them, by at most 0.8 eV. The larger ones among them had had about 50 to 65 starts on PET-MAD, where later ones have 112."], "first_starts_that_became_something_else_on_PET-MAD": {"2 H* + P*": 6, "PH* + H*": 2}, "formation_energy_eV": {"reaction": "PH3(g) → PH2* + 0.5 H2(g)", "rev-vdW-DF2": -2.04, "r²SCAN+rVV10": -2.32, "optB88-vdW": -1.93, "RPBE": -1.53, "range": "0.79 eV, 40% of their mean size (0.39 eV without RPBE)", "signs": "agree"}, "in_rev-vdW-DF2": {"bonded": "P to 2 Al and 2 Co", "bonds_to_the_slab_Å": {"P1–Co(s)": [2.19, 2.19], "P1–Al(s)": [2.75, 2.75]}, "own_bonds_Å": {"P1–H2": 1.43, "P1–H3": 1.43}, "bader_charge_e": -0.31, "bader_charges_e": {"P1": 0.6, "H2": -0.45, "H3": -0.45}, "work_function_eV": {"clean": 5.0, "with_it": 4.77}, "d_band_centre_of_the_bonded_atoms_when_clean_eV": -0.72, "largest_move_of_a_slab_atom_Å": 0.16, "wavenumbers_cm-1": "143 210 332 502 515 544 1106 2235 2244", "poses_and_their_eV_above_it_on_the_structures_mesh": [["P to 2 Al and 2 Co", 0.0], ["P to 2 Al and 2 Co; H to 1 Co", 0.27]], "structure_Å": "P1 0.00 0.00 1.64; H2 -0.87 0.62 2.60; H3 0.87 -0.61 2.60; Al(s) -1.73 1.22 -0.11; Al(s) 1.73 -1.22 -0.11; Co(s) 0.77 1.09 -0.09; Co(s) -0.77 -1.09 -0.09"}, "run_times": ["a search for a fragment's poses with the learned potential PET-MAD (67 atoms): 99 s on 16 vCPUs (AMD EPYC).", "relaxations with a learned potential, and not DFT (67 atoms): 10 s on one shared H100.", "rev-vdW-DF2 relaxation of a slab, 3 runs (64 to 67 atoms): 17 to 53 s each on 16 vCPUs (AMD EPYC).", "rev-vdW-DF2 single point on a slab, with a search for lower electronic states, 3 runs (64 to 67 atoms): 11 to 502 s each on 16 vCPUs (AMD EPYC, Intel Xeon).", "r²SCAN+rVV10 single point on a slab, with a search for lower electronic states, 2 runs (64 to 67 atoms): 62 to 75 s each on 16 vCPUs (AMD EPYC).", "optB88-vdW single point on a slab, with a search for lower electronic states, 2 runs (64 to 67 atoms): 23 to 51 s each on 16 vCPUs (AMD EPYC, Intel Xeon).", "RPBE single point on a slab, with a search for lower electronic states, 2 runs (64 to 67 atoms): 15 to 18 s each on 16 vCPUs (AMD EPYC).", "rev-vdW-DF2 force constants of an adsorbate by finite differences in the DFT code (67 atoms): 329 s on 16 vCPUs (Intel Xeon)."]}